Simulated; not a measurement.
{"title": "On fluorinated MgO(111), with 13.1 F per nm², one Mg atom takes 1 Cl in exchange for the surface's halide", "sort": "ligand exchange", "process": "A model of a step in thermal atomic layer etching. Materials and reagents are varied systematically, so this pair needn't be a known or workable etch.", "surface": "fluorinated MgO(111), with 13.1 F per nm². The reacting atom is one of the top Mg atoms, chosen for its bonds to F. It starts with 3 O and 3 F as neighbours, of which no F is terminal.", "notation": "Each energy is that of its equation's right side less the left, so it's negative where energy is released. What isn't in square brackets is a gas.", "series": [{"series": "On fluorides and fluorinated surfaces, a metal atom takes 1 Cl in exchange for the surface's halide", "what_changes": "the surface", "here": "fluorinated MgO(111), with 13.1 F per nm²"}, {"series": "On fluorinated MgO(111), with 13.1 F per nm², one Mg atom takes 1 of an anionic ligand in exchange for the surface's halide", "what_changes": "the ligand", "here": "Cl"}, {"series": "On fluorinated MgO(111), with 13.1 F per nm², one Mg atom takes one Cl after another", "what_changes": "their number", "here": 1}], "method": {"slab": "The slab was cut from the bulk crystal, with 3 layers of Mg, of which the lowest is held. Its outer plane is of F. Its back has the same ending, which is held too. For this record DFT relaxed all but the 32 held atoms of the slab's 112 (Mg₄₈O₃₂F₃₂), in a periodic cell of 11.87 by 11.87 Å at 120° (1.22 nm²) that is 27.5 Å high.", "dft": "Plane-wave PAW DFT in our DFT code, with a cutoff of 570 eV (around which the plane waves fade out), the Γ point alone, Gaussian smearing of 0.02 eV and a dipole correction. Each gas is one molecule in a box, at the same cutoff. Structures were converged on r²SCAN+rVV10's own forces, to 0.03 eV/Å unless a doubt says otherwise, by our optimiser, in which a learned potential only chooses the next point. Each energy is then a single point with a search for lower electronic states, magnetic ones included. The values in HSE06-D3(BJ), rev-vdW-DF2, RPBE and ωB97M-V are such single points on r²SCAN+rVV10's structures, and not those methods' own minima or saddles. RPBE has no dispersion term, so can put a state that dispersion binds, as it does a large adsorbed molecule, far too high.", "search": "Each changed surface was searched with the potential PET-MAD-S 1.6, learned from r²SCAN without spin, with D3(BJ) added, in 144 to 480 relaxations from random starts, short hot dynamics, ligands placed anew and hops of anions. Only forms in which every ligand is whole and bonded to the reacting atom, and no other metal atom has moved by over 1.6 Å, were counted. Those counts include a deeper search, from new starts and with more moves of anions, for the surface without its Mg atom and 2 F. The vacancy was also searched without the limit on moves, which gained 0.1 eV at most. Molecules' shapes and spins were searched with the learned potential OrbMol-v2. DFT relaxed the lowest one or few of each, and its own lowest is given. A lower form may exist."}, "known_errors": ["This sort missed our check against the temperatures at which chlorosilanes and TiCl₄ begin to etch fluoride powders, which tests only an order. Over 17 cases, the energy of an atom's whole removal from one flat face in r²SCAN+rVV10 put 28 of 38 like pairs (74%) in the measured order, where the mark was 75% and chance gives 50%. Those cases rest on seven slabs, and no other ligand or sort of surface was tested.", "A search with twice the effort and another seed led DFT to a form of one of the changed surfaces over 0.1 eV lower in 11 of 46 repeated cases (by up to 1.33 eV). Those repeats were made without any deeper search. On halides, slabs with 1.5 to 2.1 times the atoms changed 12 cases' energies by 0.076 eV on average (2.1% of their mean size), and by at most 0.22. VASP, on the same structures and where it found the same total moments, changed 26 cases' energies by 0.035 eV on average (1.3% of their mean size), and by at most 0.18. A finer k-mesh changed 24 cases' energies by 0.007 eV on average (0.2% of their mean size), and by at most 0.08.", "With two or more ligands on the atom, one search alone can miss a far lower form. ", "Molecules and crystals passed our check of the changes between like cases, against measured or tabulated enthalpies, which include the vibrations that these energies lack. r²SCAN+rVV10's mean errors, with their shares of the enthalpies' mean size, were 0.17 eV (5%) for 19 sublimations of halides, 0.10 eV (9%) for 13 gaseous dimers and adducts, 0.31 eV (33%) for 9 gas reactions that each exchange two to four F for Cl (half of it from InF₃ alone) and 0.33 eV (35%) for 4 reactions that form gaseous acetylacetonates. In the first two groups its values mostly lie above the enthalpies. On r²SCAN+rVV10's structures the four shares were 4, 8, 50 and 52% in HSE06-D3(BJ); 11, 10, 39 and 46% in rev-vdW-DF2; 43, 42, 41 and 53% in RPBE; 4, 5, 35 and 24% in ωB97M-V.", "Energies are electronic ones, extrapolated to no smearing, with no zero-point, thermal or entropy terms and no spin–orbit coupling. They hold for this slab and coverage, and the slab's size wasn't varied for this case.", "These are differences between minima. No barrier was calculated, nor any decomposition of the ligands, and each gas is the one written molecule, though some would condense or form larger ones."], "doubts": ["Its metal atoms are sixfold, under a closed layer of bridging F, so it's probably far less reactive than a rough fluorinated surface."], "values": [{"quantity": "energy to take up the last ligand from its acid", "definition": "[the starting surface] + HCl → [the surface with 1 Cl on its Mg atom and 1 F fewer] + HF", "eV": {"r²SCAN+rVV10": 0.72, "HSE06-D3(BJ)": 0.51, "rev-vdW-DF2": 0.75, "RPBE": 0.91, "ωB97M-V": 0.66}, "agreement": "The 4 methods with dispersion agree on the sign, and span 0.24 eV, or 33% of r²SCAN+rVV10's value. RPBE, without dispersion, has the same sign as r²SCAN+rVV10."}, {"quantity": "energy for the atom to leave with its ligands", "definition": "[the surface with 1 Cl on its Mg atom and 1 F fewer] → [the surface without its Mg atom and 2 F] + MgFCl", "eV": {"r²SCAN+rVV10": 6.22, "HSE06-D3(BJ)": 6.35, "rev-vdW-DF2": 5.4, "RPBE": 4.0, "ωB97M-V": 6.09}, "agreement": "The 4 methods with dispersion agree on the sign, and span 0.95 eV, or 15% of r²SCAN+rVV10's value. RPBE, without dispersion, has the same sign as r²SCAN+rVV10."}, {"quantity": "energy for the atom to leave as its plain halide", "definition": "[the starting surface] → [the surface without its Mg atom and 2 F] + MgF₂", "eV": {"r²SCAN+rVV10": 7.15, "HSE06-D3(BJ)": 7.12, "rev-vdW-DF2": 6.29, "RPBE": 5.1, "ωB97M-V": 6.96}, "agreement": "The 4 methods with dispersion agree on the sign, and span 0.86 eV, or 12% of r²SCAN+rVV10's value. RPBE, without dispersion, has the same sign as r²SCAN+rVV10."}, {"quantity": "energy of the whole removal from this site", "definition": "[the starting surface] + HCl → [the surface without its Mg atom and 2 F] + MgFCl + HF", "eV": {"r²SCAN+rVV10": 6.94, "HSE06-D3(BJ)": 6.86, "rev-vdW-DF2": 6.15, "RPBE": 4.92, "ωB97M-V": 6.75}, "agreement": "The 4 methods with dispersion agree on the sign, and span 0.79 eV, or 11% of r²SCAN+rVV10's value. RPBE, without dispersion, has the same sign as r²SCAN+rVV10."}, {"quantity": "energy to take up the last ligand from another reagent", "definition": "[the starting surface] + SiCl₄ → [the surface with 1 Cl on its Mg atom and 1 F fewer] + SiFCl₃", "eV": {"r²SCAN+rVV10": 0.17, "HSE06-D3(BJ)": 0.07, "rev-vdW-DF2": 0.27, "RPBE": 0.45, "ωB97M-V": 0.14}, "agreement": "The 4 methods with dispersion agree on the sign, and span 0.20 eV, or 118% of r²SCAN+rVV10's value. RPBE, without dispersion, has the same sign as r²SCAN+rVV10."}, {"quantity": "energy of the whole removal from this site by that reagent", "definition": "[the starting surface] + SiCl₄ → [the surface without its Mg atom and 2 F] + MgFCl + SiFCl₃", "eV": {"r²SCAN+rVV10": 6.4, "HSE06-D3(BJ)": 6.43, "rev-vdW-DF2": 5.67, "RPBE": 4.46, "ωB97M-V": 6.23}, "agreement": "The 4 methods with dispersion agree on the sign, and span 0.76 eV, or 12% of r²SCAN+rVV10's value. RPBE, without dispersion, has the same sign as r²SCAN+rVV10."}], "states": {"about": "All of these are r²SCAN+rVV10's, unless a key names another method. An atom's number is its place in the cell, and a bonded neighbour is any atom within about 1.3 times the sum of the covalent radii. A slab's gap and edges are those of the whole thin slab at its k-points, surface states and underside included, so they aren't the material's own. Where a molecule has no bound empty level, its LUMO is a state of its box. The dipole is the whole cell's, and is positive where its positive end is on top. Numbers differ from state to state. Positions are those of the reacting atom, its ligands and their bonded neighbours, or of the atoms around a vacancy, with the vacuum along +z.", "each": [{"state": "the starting surface", "formula": "Mg₄₈O₃₂F₃₂", "bonded_neighbours_Å": {"Mg81": "F111 1.96, F106 1.96, F107 1.96, O70 2.10, O65 2.10, O69 2.10"}, "bonds_that_tie_it_to_the_surface_Å": {"Mg81": [1.96, 1.96, 1.96, 2.1, 2.1, 2.1]}, "bader_charges_e": {"Mg81": 1.76}, "gap_eV": {"r²SCAN+rVV10": 6.24, "HSE06-D3(BJ)": 7.16}, "band_edges_from_the_vacuum_eV": {"r²SCAN+rVV10": {"highest_filled": -8.13, "lowest_empty": -1.89}, "HSE06-D3(BJ)": {"highest_filled": -8.96, "lowest_empty": -1.8}}, "dipole_e_Å": 0.0, "positions_Å": "O65 2.96 5.14 10.60; O69 5.93 5.14 10.60; O70 4.45 7.71 10.60; Mg81 4.45 6.00 11.82; F106 4.45 4.28 12.78; F107 2.96 6.85 12.78; F111 5.93 6.85 12.78"}, {"state": "the surface with 1 Cl on its Mg atom and 1 F fewer", "formula": "Mg₄₈O₃₂ClF₃₁", "bonded_neighbours_Å": {"Mg81": "F106 1.97, F110 1.97, O70 2.08, O65 2.10, O69 2.10, Cl112 2.42"}, "bonds_that_tie_it_to_the_surface_Å": {"Mg81": [1.97, 1.97, 2.08, 2.1, 2.1]}, "ligands'_bonds_to_metal_atoms_Å": ["Cl: Cl112–Mg81 2.42, Cl112–Mg84 2.42, Cl112–Mg96 2.42"], "rise_from_its_starting_place_Å": 0.02, "bader_charges_e": {"Mg81": 1.75, "Cl112": -0.84}, "gap_eV": {"r²SCAN+rVV10": 6.27, "HSE06-D3(BJ)": 7.19}, "band_edges_from_the_vacuum_eV": {"r²SCAN+rVV10": {"highest_filled": -8.27, "lowest_empty": -2.0}, "HSE06-D3(BJ)": {"highest_filled": -9.1, "lowest_empty": -1.91}}, "dipole_e_Å": -0.1, "positions_Å": "O65 2.97 5.13 10.63; O69 5.92 5.13 10.63; O70 4.45 7.71 10.59; Mg81 4.45 6.04 11.83; Mg84 5.97 3.40 11.83; Mg96 2.92 3.40 11.83; F106 2.94 6.90 12.77; F110 5.95 6.90 12.77; Cl112 4.45 4.28 13.49"}, {"state": "HCl", "formula": "HCl", "bonded_neighbours_Å": {"H1": "Cl2 1.28"}, "bader_charges_e": {"H1": 0.29, "Cl2": -0.29}}, {"state": "HF", "formula": "HF", "bonded_neighbours_Å": {"H1": "F2 0.92"}, "bader_charges_e": {"H1": 0.72, "F2": -0.72}}, {"state": "the surface without its Mg atom and 2 F", "formula": "Mg₄₇O₃₂F₃₀", "bonded_neighbours_Å": {"F105": "Mg81 1.89, Mg92 1.89", "O69": "Mg83 1.99, Mg84 1.99, Mg61 2.05, Mg57 2.08, Mg62 2.09", "O70": "Mg85 1.98, Mg63 2.01, Mg62 2.04, Mg81 2.06, Mg58 2.07", "O65": "Mg95 1.98, Mg53 2.01, Mg57 2.04, Mg92 2.06, Mg58 2.07", "Mg85": "F109 1.94, F99 1.99, O70 1.98, O75 2.00, O74 2.05", "Mg95": "F101 1.94, F100 1.99, O65 1.98, O80 2.00, O68 2.05", "Mg84": "F108 1.96, F98 1.97, O69 1.99, O73 2.00, O74 2.03", "Mg83": "F108 1.96, F104 1.97, O69 1.99, O72 2.00, O68 2.03"}, "gap_eV": {"r²SCAN+rVV10": 4.98, "HSE06-D3(BJ)": 6.04}, "dipole_e_Å": 0.24, "positions_Å": "O65 2.88 5.07 10.55; O69 6.02 5.09 10.58; O70 4.47 7.81 10.55; Mg83 6.01 3.43 11.68; Mg84 7.45 5.92 11.68; Mg85 5.87 8.64 11.68; Mg95 2.87 3.44 11.68; F105 2.88 6.90 12.90"}, {"state": "MgFCl", "formula": "MgClF", "bonded_neighbours_Å": {"Mg1": "F2 1.74, Cl3 2.17"}, "bader_charges_e": {"Mg1": 1.74, "F2": -0.89, "Cl3": -0.85}, "homo_lumo_gap_eV": {"r²SCAN+rVV10": 5.99, "HSE06-D3(BJ)": 6.49}, "positions_Å": "Mg1 8.05 7.99 7.79; F2 8.44 7.93 6.10; Cl3 7.57 8.06 9.91"}, {"state": "MgF₂", "formula": "MgF₂", "bonded_neighbours_Å": {"Mg1": "F3 1.74, F2 1.74"}, "bader_charges_e": {"Mg1": 1.78, "F3": -0.89}}, {"state": "SiCl₄", "formula": "SiCl₄", "bonded_neighbours_Å": {"Si1": "Cl3 2.02, Cl2 2.02, Cl5 2.02, Cl4 2.02"}, "bader_charges_e": {"Si1": 3.03, "Cl5": -0.76}}, {"state": "SiFCl₃", "formula": "SiCl₃F", "bonded_neighbours_Å": {"Si1": "F2 1.57, Cl3 2.01, Cl4 2.01, Cl5 2.01"}, "bader_charges_e": {"Si1": 3.14, "F2": -0.86, "Cl5": -0.76}}]}, "run_times": ["r²SCAN+rVV10 relaxation in our DFT code, with the learned potential PET-MAD choosing the steps, 4 runs (109 to 112 atoms): 43 to 74 s each on 16 vCPUs (Intel Xeon).", "r²SCAN+rVV10 single point in our DFT code, with a search for lower electronic states, 4 runs (109 to 112 atoms): 49 to 97 s each on 16 vCPUs (AMD EPYC, Intel Xeon 6975P-C).", "search for low forms with the learned potential PET-MAD and D3(BJ), 6 runs (109 to 112 atoms): 661 to 3,581 s each on 16 vCPUs (AMD EPYC, Intel Xeon).", "rev-vdW-DF2 single point in our DFT code, with a search for lower electronic states, 4 runs (109 to 112 atoms): 35 to 61 s each on 16 vCPUs (AMD EPYC, AMD EPYC 9755, Intel Xeon).", "RPBE single point in our DFT code, with a search for lower electronic states, 4 runs (109 to 112 atoms): 25 to 64 s each on 16 vCPUs (AMD EPYC, Intel Xeon).", "HSE06-D3(BJ) single point in our DFT code, with a search for lower electronic states, 4 runs (109 to 112 atoms): 13 to 19 s each on one H100.", "ωB97M-V single point in our DFT code, with a search for lower electronic states, 4 runs (109 to 112 atoms): 22 to 30 s each on one H100.", "search for a molecule's low forms with the learned potential OrbMol-v2, 6 runs (2 to 5 atoms): 9 to 19 s each on 8 vCPUs (AMD EPYC, Intel Xeon).", "r²SCAN+rVV10 relaxation of a molecule in our DFT code, with the learned potential OrbMol-v2 choosing the steps, 6 runs (2 to 5 atoms): 12 to 19 s each on 16 vCPUs (AMD EPYC, Intel Xeon).", "r²SCAN+rVV10 single point of a molecule in our DFT code, with a search for lower electronic states, 6 runs (2 to 5 atoms): 31 to 37 s each on 8 vCPUs (AMD EPYC).", "rev-vdW-DF2 single point of a molecule in our DFT code, with a search for lower electronic states, 6 runs (2 to 5 atoms): 17 to 31 s each on 8 vCPUs (AMD EPYC).", "RPBE single point of a molecule in our DFT code, with a search for lower electronic states, 6 runs (2 to 5 atoms): 9 to 19 s each on 8 vCPUs (AMD EPYC).", "HSE06-D3(BJ) single point of a molecule in our DFT code, with a search for lower electronic states, 6 runs (2 to 5 atoms): 17 to 66 s each on 8 vCPUs (AMD EPYC, Intel Xeon).", "ωB97M-V single point of a molecule in our DFT code, with a search for lower electronic states, 6 runs (2 to 5 atoms): 60 to 99 s each on 8 vCPUs (AMD EPYC)."]}